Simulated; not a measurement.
{"formula": "ZrFe5P3", "space_group": "Pnma", "property": "surface energy and work function", "of": {"face": "(0 0 1)", "termination": "P, with Fe at 0.20 Å and Fe at 0.34 Å beneath it as cut"}, "method": {"name": "r²SCAN on a slab", "program": "dft", "known_error": "In our r²SCAN tests on four faces of Fe and Ni, work functions were 0.25 to 1.0 eV too low, and Fe's mean surface energy matched measurement; other magnets' are untested."}, "notes": ["The slab was started in the crystal's magnetic order, and no other was tried at the face.", "The surface stress is rough: in our test on one face of a metal, it went from 0.8 to 1.9 N/m with the mesh and the thickness.", "The moments are sizes, for each element's outermost atoms, however deep those lie. Each is within a sphere whose radius is about 0.4 of its atom's shortest bond, so a change in that bond at the face changes the value by that alone.", "The cut parts a slightly buckled plane of atoms, and a face that ends in the whole plane can have very different values.", "The cut breaks 18.9 Fe–Fe (2.72 to 2.78 Å), 18.9 Zr–Fe (3.01 to 3.35 Å), 14.2 Fe–P (2.18 to 2.31 Å) and 9.5 Zr–P (2.76 Å) bonds per nm², for the two new faces together.", "The slab is bare and stoichiometric. A learned potential (PET-OMat) chose its cut and starting positions, from which r²SCAN relaxed it. A reconstruction may have been missed, and no other thickness was tried.", "The remaining notes are on the crystal's structure and ground state.", "r²SCAN puts the magnetic metals Cr, Fe and Co too low in energy beside many of their compounds, so one that has been made can seem unstable, most of all where that element is among its competing phases.", "r²SCAN can give a metal moments that are too large, or that the real one lacks, and can choose the wrong order."], "caution": "Some of these results are doubtful; see the notes after them.", "structure": {"cell": {"a": 11.786, "b": 3.591, "c": 10.334}, "sites": [["Zr", "4c", 0.2032, 0.25, 0.076], ["Fe", "4c", 0.1782, 0.25, 0.7777], ["Fe", "4c", 0.2033, 0.25, 0.3691], ["Fe", "4c", 0.4303, 0.25, 0.961], ["Fe", "4c", 0.4899, 0.25, 0.5934], ["Fe", "4c", 0.4857, 0.25, 0.2057], ["P", "4c", 0.1158, 0.25, 0.5698], ["P", "4c", 0.3745, 0.25, 0.7592], ["P", "4c", 0.3957, 0.25, 0.4066]], "relaxed_in": "r²SCAN", "starting_structure": "a calculated one from the Materials Cloud three-dimensional crystals database, as copied in the data set Massive Atomic Diversity", "slab": {"atoms": 72, "thickness_A": 20.7, "surface_cell": {"a": 3.59, "b": 11.79, "gamma": 90.0}}}, "values": {"surface_energy_J_per_m2": 1.96, "work_function_eV": 4.16, "tensile_surface_stress_averaged_over_directions_N_per_m": 0.3, "outer_atoms_move_out_from_slab_middle_A": {"P": 0.15}, "moment_within_spheres_of_topmost_atoms_μB": {"Fe": 2.44}, "their_moment_within_spheres_in_the_crystal_μB": {"Fe": 2.23}}, "ground_state": {"method": "r²SCAN", "program": "dft", "energy_above_hull_meV_per_atom": 15, "magnetic_order": "antiferromagnetic"}, "notes_on_the_results": {"notes": ["Those differ slightly, which adds to the error of any difference between the runs, and can by itself fail a check.", "The remaining notes are on the crystal's structure and ground state.", "The crystal lies 15 meV per atom above another structure of this formula, one from our own calculations in space group P2_1/m.", "In its magnetic order, a distortion shifts atoms by up to 0.06 Å, which is averaged out in the structure that is given."]}, "run_times": {"this_property": ["The learned potential PET-OMat, first guess at the structure, which DFT may not use (36 atoms): 14 s on 4 vCPUs (AMD EPYC).", "The learned potential PET-OMat, screening and relaxations of candidate slabs, 4 runs: from 80 s (at most 96 atoms, 1 face) to 2.5 min (at most 117 atoms, 5 faces) on 16 vCPUs (AMD EPYC), summing to 8.1 min.", "r²SCAN relaxation in a fixed cell, 5 runs (spin-polarised, cell with vacuum): from 11 min (36 atoms, 44 k-points, 9 steps) to 44 min (72 atoms, 44 k-points, 12 steps) on 16 vCPUs (Intel Xeon), summing to 2.2 h.", "r²SCAN single point, 9 runs (spin-polarised): from 5.1 min (72 atoms, 80 k-points, cell with vacuum) to 28 min (72 atoms, 64 k-points, cell with vacuum) on 16 vCPUs, summing to 2.1 h.", "r²SCAN relaxation in a fixed cell, with its SCF unconverged (36 atoms, 44 k-points, spin-polarised, cell with vacuum, 3 steps): 83 min on 16 vCPUs (Intel Xeon).", "r²SCAN relaxation in a fixed cell (36 atoms, 44 k-points, spin-polarised, cell with vacuum, 15 steps): 4.1 h on 32 vCPUs (Intel Xeon).", "Together these used 223 vCPU-hours.", "These runs were for 6 cuts of its faces together."]}}